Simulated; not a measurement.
{"formula": "NiAgIn", "space_group": "Cmcm", "property": "optical response and colour of a metal", "method": {"name": "r²SCAN", "program": "dft", "known_error": "In our tests on 21 metals, its reflectance near 633 nm missed the measured one by 4 percentage points in the median, but by 19 to 28 in copper, TiN and AuAl₂, and in an earlier test by 38 in VN."}, "notes": ["The spectrum is that of independent particles, without local fields or spin–orbit coupling. The free electrons' damping isn't calculated, but taken as 0.1 eV. The transitions between bands are smeared by 0.1 eV, and their lifetimes, which would smooth peaks and dips, are left out.", "A reflectance is a flat surface's at normal incidence, and the colour is that of its mirror reflection in daylight. They and ε are means over polarisations. The film is free-standing and has that mean ε, and the sunlight is AM1.5G. The sphere is far smaller than the wavelength, and a value for a range is a mean over photon energy. The dip is the lowest clear local minimum from 390 to 750 nm, and its place is only rough.", "r²SCAN puts the filled d bands of Ag too high, so any transitions from them begin too low, in a true metal by some tenths of an eV.", "The lowest plasmon is taken as the first energy at which ε₁ rises through zero with an ε₂ under 2, or under 5 if that zero is sharp. The strongest peak of energy loss can lie far higher. Over 8 eV ε₁ often grazes zero, so the plasmon can be many eV wide, and another zero could have counted. Its energy hasn't been tested against measurement."], "structure": {"cell": {"a": 3.048, "b": 14.361, "c": 4.393}, "sites": [["Ni", "4c", 0, 0.0607, 0.25], ["Ag", "4c", 0, 0.7195, 0.25], ["In", "4c", 0, 0.4103, 0.25]], "relaxed_in": "r²SCAN", "starting_structure": "a calculated one from the Alexandria database"}, "values": {"unscreened_plasma_energy_of_free_electrons_eV": 6.31, "least_unscreened_plasma_energy_over_polarisations_eV": 5.62, "polarisation_of_plasmon_and_onset": "along c", "lowest_plasmon_eV": 11.43, "interband_onset_eV": null, "reflectance_percent": {"450 nm": 49, "550 nm": 48, "633 nm": 48, "650 nm": 49}, "permittivity_at_633_nm": {"ε1": -1.6, "ε2": 12}, "dip_in_reflectance": {"wavelength_nm": 580, "reflectance_percent": 47}, "interband_ε2": {"0.5 eV": 41, "0.75 eV": 13, "1 eV": 11, "1.25 eV": 13, "1.5 eV": 13, "2 eV": 12, "3 eV": 12, "5 eV": 7.9}, "plasmonic_quality_−ε1/ε2_at_633_nm": 0.13, "colour_CIELAB": {"L*": 75, "a*": -1, "b*": -1, "C*": 1}, "sunlight_absorbed_by_an_opaque_piece_percent": 37, "daylight_through_a_10_nm_film_percent": 31, "width_of_hyperbolic_range_eV": 0.0, "absorption_of_a_small_sphere_in_water_um2_per_um3": {"400 to 700 nm": 18, "700 to 1350 nm": 7.7}, "mean_interband_ε2_from_800_to_2500_nm": 15}, "ground_state": {"method": "r²SCAN", "program": "dft", "energy_above_hull_meV_per_atom": 105, "magnetic_order": "none"}, "notes_on_the_results": {"notes": ["The free electrons' plasma energy is 6.31 eV (6.4 along a, 5.6 along b and 6.8 along c). The plasmon is given for light polarised along c, where the crystal conducts best. That polarisation's ε₁ first rises through zero at 1.81 eV, but with an ε₂ of 9.8 that is too damped to count as a plasmon. The lowest zero that is sharp, or has little loss, is the plasmon at 11.43 eV.", "Up to 8 eV, the mean ε₂ of the transitions between bands has a local peak of 15 at 2.4 eV. For light polarised along c, the ε₂ of the transitions between bands is already over 1 at 0.3 eV, the lowest energy that is looked at, so no onset is given. A clear window, in which it stays under 1 just above the plasmon, is looked for only where the plasmon lies under 5 eV.", "At 633 nm, by axis, ε is −0.02 + 9.7i along a, −7.6 + 16i along b and 2.7 + 12i along c. Depending on the polarisation, it reflects 42% along a, 61% along b and 41% along c, a contrast of 20 points.", "The absorption of a small sphere of it in water has no strong, clear peak between 0.5 and 5 eV, but rises to 66 μm² per μm³ by 5 eV. The sphere's plasmon needs ε₁ near −3.5 and a small ε₂.", "From 1.82 eV to 3.15 eV, ε₁ is negative for one polarisation and positive for another. But to count as hyperbolic it has to be larger in size than ε₂ in both, and no such range is 0.05 eV wide. Within that stretch it comes nearest at 2.08 eV, where ε is 1.5 + 11i along a, −5.7 + 14i along b and 3.6 + 14i along c."]}, "run_times": {"this_property": ["r²SCAN single point with independent-particle optics (6 atoms, 630 k-points, 315-point k-mesh for the optics, 92 bands, k·p interpolation between the k-points): 99 s on 4 vCPUs (Intel Xeon)."]}}